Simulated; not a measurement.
{"formula": "RbRa2IrO6", "space_group": "P2_1/c", "property": "band gap", "method": {"name": "HSE06, without phonons or spin–orbit coupling", "program": "The DFT code (and the DFT code for the ground state's spin–orbit coupling)", "known_error": "In our one test on a magnet of a 4d or 5d metal HSE06's gap was about 2 eV wider than the measured one, and in 44 magnetic insulators of 3d metals it missed by 0.7 eV on average."}, "notes": ["Whether the gap is direct is judged in the zone of the magnetic cell, which is twice as large as the crystal's primitive cell and folds its bands.", "HSE06 with spin–orbit coupling isn't set up here for magnets.", "Spin–orbit coupling, which is left out, may change this gap.", "An atomic sphere holds only a third to three quarters of a 4d or 5d ion's spin.", "The remaining notes are on the crystal's structure and ground state.", "Nearly all the compounds of Ra from which the hull is built are copies of like elements' compounds, so a missing competing phase is likelier than usual.", "The ground state's two gaps alone don't show whether spin–orbit coupling has inverted the bands.", "Without a U, r²SCAN can turn an insulating oxide or halide with moments into a metal.", "The magnetic orders were compared without spin–orbit coupling, which is strong on Ir, and can change which is lowest.", "r²SCAN can give a metal moments that are too large, or that the real one lacks, and can choose the wrong order."], "caution": "Some of these results are doubtful; see the notes after them.", "values": {"band_gap_eV": 1.13, "gap_type": "indirect, but nearly direct", "least_direct_gap_eV": 1.15, "band_gap_with_spin_orbit_eV": null, "sizes_of_the_largest_moments_within_atomic_spheres_μB": {"Ir": 0.8, "O": 0.19}}, "structure": {"cell": {"a": 6.154, "b": 6.485, "c": 10.847, "beta": 124.91}, "sites": [["Rb", "2a", 0, 0, 0], ["Ra", "4e", 0.2352, 0.0519, 0.7474], ["Ir", "2d", 0.5, 0, 0.5], ["O", "4e", 0.2075, 0.1585, 0.4647], ["O", "4e", 0.2975, 0.7451, 0.95], ["O", "4e", 0.3718, 0.0365, 0.295]], "relaxed_in": "r²SCAN", "starting_structure": "a guess, made by putting other elements into another crystal's structure, with its cell estimated from like compounds, by learned potentials and a fit to DFT's volumes"}, "ground_state": {"method": "r²SCAN", "program": "The DFT code, and the DFT code for spin–orbit coupling, in r²SCAN's locally collinear form", "energy_above_hull_meV_per_atom": 15, "band_gap_eV": 0.0, "band_gap_with_spin_orbit_eV": 0.09, "magnetic_order": "antiferromagnetic"}, "notes_on_the_results": {"notes": ["HSE06 can hold up moments and open a false gap in a compound of a 4d or 5d metal that is really a metal, as many ruthenates and molybdates are.", "The structure was relaxed as a metal's, since r²SCAN leaves it no gap.", "The remaining notes are on the crystal's structure and ground state.", "The run with the coupling has a gap of 0.09 eV, and the ground state has none without it, where one under 0.05 eV counts as none. The spins' common axis was held where it started, and another may be lower in energy.", "With spin–orbit coupling, Ir's spin density can point many ways within each atom, and r²SCAN has no unique form for that. The run with it takes the locally collinear form, which follows the spin's direction at each point. The gap and Ir's spin can depend strongly on that choice, and on the code. The projected form, which is the DFT code's default and takes only the spin along one axis, tends to give narrower gaps, and the multicollinear form wider ones. None is known to be the most accurate."]}, "run_times": {"this_property": ["HSE06 single point with band energies, 2 runs (40 atoms, 9 k-points, spin-polarised): 2.1 min (bands at 3 k-points) and 3.2 min (bands at 7 k-points) on 32 vCPUs (Intel Xeon)."]}}